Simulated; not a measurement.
{"formula": "Ba2Pd3Zn", "space_group": "Pmm2", "property": "optical response and colour of a metal", "method": {"name": "r²SCAN", "program": "dft", "known_error": "In our tests on 21 metals, its reflectance near 633 nm missed the measured one by 4 percentage points in the median, but by 19 to 28 in copper, TiN and AuAl₂, and in an earlier test by 38 in VN."}, "notes": ["The spectrum is that of independent particles, without local fields or spin–orbit coupling. The free electrons' damping isn't calculated, but taken as 0.1 eV. The transitions between bands are smeared by 0.1 eV, and their lifetimes, which would smooth peaks and dips, are left out.", "A reflectance is a flat surface's at normal incidence, and the colour is that of its mirror reflection in daylight. They and ε are means over polarisations. The film is free-standing and has that mean ε, and the sunlight is AM1.5G. The sphere is far smaller than the wavelength, and a value for a range is a mean over photon energy.", "The lowest plasmon is taken as the first energy at which ε₁ rises through zero with an ε₂ under 2, or under 5 if that zero is sharp. The strongest peak of energy loss can lie far higher."], "structure": {"cell": {"a": 4.5, "b": 4.457, "c": 7.845}, "sites": [["Ba", "1a", 0, 0, 0], ["Ba", "1b", 0, 0.5, 0.4689], ["Pd", "1c", 0.5, 0, 0.3231], ["Pd", "1c", 0.5, 0, 0.6648], ["Pd", "1d", 0.5, 0.5, 0.1329], ["Zn", "1d", 0.5, 0.5, 0.815]], "relaxed_in": "r²SCAN", "starting_structure": "a calculated one from the Alexandria database"}, "values": {"unscreened_plasma_energy_of_free_electrons_eV": 3.76, "least_unscreened_plasma_energy_over_polarisations_eV": 2.64, "polarisation_of_plasmon_and_onset": "along b", "lowest_plasmon_eV": 6.4, "interband_onset_eV": null, "reflectance_percent": {"450 nm": 44, "550 nm": 43, "633 nm": 43, "650 nm": 43}, "permittivity_at_633_nm": {"ε1": 3.3, "ε2": 13}, "interband_ε2": {"0.5 eV": 16, "0.75 eV": 14, "1 eV": 15, "1.25 eV": 12, "1.5 eV": 12, "2 eV": 13, "3 eV": 9.6, "5 eV": 4.0}, "colour_CIELAB": {"L*": 72, "a*": 0, "b*": -1, "C*": 1}, "sunlight_absorbed_by_an_opaque_piece_percent": 53, "daylight_through_a_10_nm_film_percent": 34, "width_of_hyperbolic_range_eV": 0.0, "absorption_of_a_small_sphere_in_water_um2_per_um3": {"400 to 700 nm": 19, "700 to 1350 nm": 7.7}, "mean_interband_ε2_from_800_to_2500_nm": 13}, "ground_state": {"method": "r²SCAN", "program": "dft", "energy_above_hull_meV_per_atom": 80, "magnetic_order": "none"}, "notes_on_the_results": {"notes": ["The free electrons' plasma energy is 3.76 eV (2.6 along a, 4.3 along b and 4.2 along c). The plasmon is given for light polarised along b, where the crystal conducts best. That polarisation's ε₁ first rises through zero at 1.17 eV, but with an ε₂ of 16 that is too damped to count as a plasmon. The lowest zero that is sharp, or has little loss, is the plasmon at 6.40 eV. By axis, the lowest plasmons are: none under 8 eV (a zero at 0.70 eV is too damped) along a, 6.40 eV (a zero at 1.17 eV is too damped) along b and 6.32 eV (a zero at 1.71 eV is too damped) along c.", "For light polarised along b, the ε₂ of the transitions between bands is already over 1 at 0.3 eV, the lowest energy that is looked at, so no onset is given. A clear window, in which it stays under 1 just above the plasmon, is looked for only where the plasmon lies under 5 eV.", "At 633 nm, depending on the polarisation, it reflects 39% along a, 47% along b and 44% along c, a contrast of 8 points.", "The absorption of a small sphere of it in water has no strong, clear peak between 0.5 and 5 eV, but rises to 129 μm² per μm³ by 5 eV. The sphere's plasmon needs ε₁ near −3.5 and a small ε₂.", "From 2.27 eV to 4.21 eV, ε₁ is negative for one polarisation and positive for another, and that is the widest of several such stretches. But to count as hyperbolic it has to be larger in size than ε₂ in both, and no such range is 0.05 eV wide. Within that stretch it comes nearest at 3.04 eV, where ε is 4.1 + 9.5i along a, −2.0 + 9.0i along b and −2.7 + 9.6i along c."]}, "run_times": {"this_property": ["r²SCAN single point with independent-particle optics (6 atoms, 392 k-points, 196-point k-mesh for the optics, 113 bands, k·p interpolation between the k-points): 68 s on 4 vCPUs (AMD EPYC)."]}}